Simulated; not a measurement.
{"formula": "Pb6(BP4O16)(PO4)", "space_group": "P-4", "property": "electric field gradients and quadrupole couplings", "method": {"name": "r²SCAN", "program": "dft", "known_error": "In our tests on 74 crystals, 83 quadrupole couplings of various elements lay typically 10% from the measured ones, and within 25% four times in five, though small ones can be far off."}, "notes": ["The gradients are for atoms at rest. Vzz is the tensor's principal value of largest size. A coupling is the size of eQVzz/h, for the isotope's tabulated quadrupole moment Q (Stone, IAEA, INDC(NDS)-0833, 2021). A site's number counts its element's sites in the structure's order.", "Spin–orbit coupling is left out, which can move the gradients at and beside Pb. In our tests it moved some heavy elements' by next to nothing, and Bi's in Bi₂Se₃ by over half.", "We haven't compared a gradient at Pb1 and Pb2 with measurement, so the known error doesn't cover it.", "The remaining notes are on the crystal's structure and ground state.", "The gap in r²SCAN is typically 20 to 30% too narrow, by our tests.", "With spin–orbit coupling a gap in r²SCAN is usually too narrow, so it needn't be nearer the real one than the gap without."], "caution": "The crystal's structure or ground state is in some doubt; see the notes after the results.", "values": {"sites": {"Pb1": {"Vzz_1e21_V_per_m2": 18.3, "asymmetry": 0.26}, "Pb2": {"Vzz_1e21_V_per_m2": -11.3, "asymmetry": 0.34}, "B": {"Vzz_1e21_V_per_m2": -0.078, "asymmetry": 0.0, "Vzz_axis": "along c", "isotope": "11B", "quadrupole_coupling_size_MHz": 0.077, "highest_NQR_line_MHz": 0.038}, "P1": {"Vzz_1e21_V_per_m2": 0.155, "asymmetry": 0.0}, "P2": {"Vzz_1e21_V_per_m2": 4.06, "asymmetry": 0.39}, "O1": {"Vzz_1e21_V_per_m2": 8.28, "asymmetry": 0.64, "isotope": "17O", "quadrupole_coupling_size_MHz": 5.12, "highest_NQR_line_MHz": 1.44}, "O2": {"Vzz_1e21_V_per_m2": 11.6, "asymmetry": 0.4, "isotope": "17O", "quadrupole_coupling_size_MHz": 7.16, "highest_NQR_line_MHz": 2.09}, "O3": {"Vzz_1e21_V_per_m2": 7.87, "asymmetry": 0.15, "isotope": "17O", "quadrupole_coupling_size_MHz": 4.87, "highest_NQR_line_MHz": 1.45}, "O4": {"Vzz_1e21_V_per_m2": 8.18, "asymmetry": 0.09, "isotope": "17O", "quadrupole_coupling_size_MHz": 5.06, "highest_NQR_line_MHz": 1.52}, "O5": {"Vzz_1e21_V_per_m2": 8.61, "asymmetry": 0.29, "isotope": "17O", "quadrupole_coupling_size_MHz": 5.33, "highest_NQR_line_MHz": 1.57}}}, "structure": {"cell": {"a": 6.992, "c": 9.591}, "sites": [["Pb", "2g", 0, 0.5, 0.4698], ["Pb", "4h", 0.2711, 0.3382, 0.8218], ["B", "1a", 0, 0, 0], ["P", "1d", 0.5, 0.5, 0.5], ["P", "4h", 0.1974, 0.2212, 0.1988], ["O", "4h", 0.007, 0.2777, 0.2653], ["O", "4h", 0.0621, 0.8369, 0.917], ["O", "4h", 0.1283, 0.6629, 0.7006], ["O", "4h", 0.2954, 0.3885, 0.1217], ["O", "4h", 0.3452, 0.5973, 0.4092]], "relaxed_in": "r²SCAN", "starting_structure": "a guess, made by putting other elements into another crystal's structure, and relaxing or resizing it with learned potentials"}, "ground_state": {"method": "r²SCAN", "program": "dft", "energy_above_hull_meV_per_atom": 0, "magnetic_order": "none"}, "notes_on_the_results": {"notes": ["By Löwdin's projections, B's p orbital along the axis of Vzz holds 0.59 electrons, and the two across it 0.59 each on average. These counts move charge from anions to cations, so they compare only between sites with like neighbours, and to about 0.03 electron. In our tests an imbalance of under 0.2 electron followed the gradient poorly.", "The remaining notes are on the crystal's structure and ground state.", "Learned potentials relaxed some other structures of this formula and put them higher, and DFT didn't calculate them, so one may still be lower."]}, "run_times": {"this_property": ["r²SCAN single point with electric field gradients (32 atoms, 96 k-points): 16 s on 16 vCPUs (Intel Xeon).", "r²SCAN single point (32 atoms, 96 k-points): 22 s on 16 vCPUs (Intel Xeon).", "Together these used 10 vCPU-minutes."]}}